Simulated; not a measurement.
{"formula": "Sr5Ag5Zn2", "space_group": "C2/m", "property": "plasma frequency and Fermi velocity", "method": {"name": "r²SCAN", "program": "The DFT code and BoltzTraP2 26.3.1", "known_error": "In our tests on 28 metals, its plasma frequencies missed the measured ones by 13% in the median and were mostly too high, most of all in the magnets Fe and FeSn, at 1.7 and 2.6 times the measured."}, "notes": ["BoltzTraP2 interpolated the bands from 10885 irreducible k-points. The sums over the Fermi surface are at 300 K, without spin–orbit coupling. The plasma frequency is Drude's, unscreened. All electrons are taken to have one mean free path λ, which isn't calculated. Correlations that make electrons heavier are left out."], "values": {"plasma_frequency_eV": 3.47, "rms_fermi_velocity_1e5_m_per_s": 4.79, "resistivity_times_mean_free_path_1e-16_ohm_m2": 22.0, "lowest_plasma_frequency_eV": 3.29, "highest_plasma_frequency_eV": 3.6, "resistivity_times_mean_free_path_along_best_axis_1e-16_ohm_m2": 19.8, "resistivity_times_mean_free_path_along_worst_axis_1e-16_ohm_m2": 24.9}, "structure": {"cell": {"a": 16.442, "b": 4.449, "c": 12.515, "beta": 130.99}, "sites": [["Sr", "2a", 0, 0, 0], ["Sr", "4i", 0.106, 0, 0.4168], ["Sr", "4i", 0.2009, 0, 0.8254], ["Ag", "2d", 0, 0.5, 0.5], ["Ag", "4i", 0.2628, 0, 0.3305], ["Ag", "4i", 0.4466, 0, 0.1555], ["Zn", "4i", 0.3507, 0, 0.7381]], "relaxed_in": "r²SCAN", "starting_structure": "a calculated one from the Alexandria database"}, "ground_state": {"method": "r²SCAN", "program": "dft", "energy_above_hull_meV_per_atom": 47, "magnetic_order": "none"}, "notes_on_the_results": {"notes": ["The plasma frequency is 3.60 eV at 7° from a, 3.49 along b and 3.29 at 7° from the normal to the ab plane, with a root mean square of 3.47. On their own k-mesh, these sums have 0.58 states per eV and atom at the Fermi level.", "The resistivity times λ is 19.8 × 10⁻¹⁶ Ω m² at 11° from a, 21.8 along b and 24.9 at 11° from the normal to the ab plane, with a harmonic mean of 22.0."]}, "run_times": {"this_property": ["r²SCAN single point with band energies, 24 runs (12 atoms, 160 k-points): from 15 s (bands at 69 k-points) to 57 s (bands at 1,088 k-points) on 16 vCPUs, summing to 16 min.", "BoltzTraP2, band interpolation and Boltzmann transport, 4 runs (12 atoms, 8 bands): from 3 s (69 irreducible k-points) to 10 s (1,271 irreducible k-points) on 4 vCPUs (Intel Xeon), summing to 25 s.", "BoltzTraP2, band interpolation and Boltzmann transport, 2 runs (12 atoms, 8 bands): 45 s (3,727 irreducible k-points) and 6.5 min (10,885 irreducible k-points) on 32 vCPUs.", "Together these used 8.1 vCPU-hours."]}}